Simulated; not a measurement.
{"formula": "CdHF3", "space_group": "P2_1/c", "property": "relaxed structure and formation energy", "method": {"name": "r²SCAN", "program": "dft", "known_error": "On oxides and halides in our tests, it missed measured formation enthalpies by 0.07 eV per atom and volumes by 1% on average. Its competing phases and elements may have used any of our builds. Put on one zero, their energies agreed within 0.13 meV per atom in nine of ten, but about one magnetic run in fifty ended in another state."}, "notes": ["The hull is built from a list of measured and predicted phases of these elements, in the same method. Most of those were relaxed by a learned potential and then loosely by DFT, which in a few left the potential's cell as it was.", "The formation energy leaves out zero-point energy, which matters with so much hydrogen.", "A label such as F1 counts that element's sites, in the structure's order.", "The formation energy is relative to hcp Cd, H₂ molecules and F₂ molecules.", "Our list of phases has no other structure of this formula, so none was compared.", "The gap of a halide in r²SCAN is typically 25 to 35% too narrow, by our tests."], "structure": {"cell": {"a": 5.792, "b": 6.549, "c": 8.127, "beta": 135.08}, "sites": [["Cd", "4e", 0.1302, 0.1462, 0.2721], ["H", "4e", 0.4818, 0.5468, 0.3329], ["F", "4e", 0.2224, 0.1157, 0.0372], ["F", "4e", 0.2526, 0.0137, 0.7312], ["F", "4e", 0.3167, 0.6616, 0.9435]], "relaxed_in": "r²SCAN", "before_relaxation": {"source": "a calculated one from the Alexandria database", "space_group": "P2_1/c", "cell": {"a": 5.761, "b": 6.819, "c": 8.248, "beta": 133.92}, "sites": [["Cd", "4e", 0.1418, 0.156, 0.2926], ["H", "4e", 0.4909, 0.5505, 0.3323], ["F", "4e", 0.2385, 0.1208, 0.0596], ["F", "4e", 0.2581, 0.0154, 0.7401], ["F", "4e", 0.3037, 0.6558, 0.9232]]}}, "values": {"formation_energy_eV_per_atom": -2.146, "energy_above_hull_meV_per_atom": 21, "cohesive_energy_eV_per_atom": 3.35, "band_gap_eV": 4.65, "gap_is_direct": false, "least_direct_gap_eV": 4.71, "density_g_per_cm3": 5.2, "volume_Å3_per_atom": 10.88, "magnetic_order": "none", "dimensions_of_bonding": 3, "is_polar": false, "nearest_neighbours_Å": {"H–F": 1.02, "Cd–F": 2.22}, "neighbours": {"Cd": "8 F at 2.22 to 2.48 Å", "H": "2 F at 1.02 and 1.30 Å (178° apart)", "F1": "1 H at 1.30 Å and 3 Cd (1 at 2.33, 1 at 2.39 and 1 at 2.48 Å)", "F2": "1 H at 1.02 Å and 2 Cd at 2.43 Å (Cd–F–Cd 93°)", "F3": "3 Cd (1 at 2.22, 1 at 2.24 and 1 at 2.26 Å)"}, "shortest_distances_of_other_pairs_Å": {"Cd–Cd": 3.52}, "lowest_mixture_of_other_formulas": [{"formula": "Cd(HF2)2", "space_group": "Fddd", "share_of_atoms": 0.7, "formation_energy_eV_per_atom": -2.025, "structure_is_from": "OQMD"}, {"formula": "CdF2", "space_group": "Fm-3m", "share_of_atoms": 0.3, "formation_energy_eV_per_atom": -2.495, "structure_is_from": "the Materials Project"}], "energy_above_that_mixture_meV_per_atom": 21}, "notes_on_the_results": {"notes": ["DFT reaches this structure both by itself and after a learned potential has taken the relaxation's first steps. No distortion of lower symmetry was looked for, except any that an order of spins or orbitals brings, so the crystal may be unstable against one.", "Through its 8 F, Cd shares faces with 2 Cd, edges with 2 Cd, and corners with 4 Cd.", "No moments survive from a start with parallel spins.", "The band gap is indirect, from a point near k = (0.17, 0, −0.03) to Γ. At their nearest, the two edges' k-points lie 0.24 Å⁻¹ apart. The least direct gap lies at Γ. Here k is in the reciprocal axes of the conventional cell."]}, "run_times": {"relaxation_and_ground_state": ["The learned potential PET-MAD, first guess at the structure, which DFT may not use (20 atoms): 10 s on 4 vCPUs (AMD EPYC).", "r²SCAN single point, 2 runs (20 atoms, spin-polarised): 13 s (48 k-points) and 15 s (36 k-points) on 4 vCPUs (Intel Xeon).", "r²SCAN single point (20 atoms, 200 k-points): 4 s on 16 vCPUs (AMD EPYC).", "r²SCAN relaxation, 2 runs (20 atoms): 7 s (48 k-points, 7 steps) and 9 s (36 k-points, 8 steps) on 16 vCPUs (Intel Xeon).", "r²SCAN single point with band energies (20 atoms, 48 k-points, bands at 103 k-points): 28 s on 16 vCPUs (Intel Xeon).", "r²SCAN single point with band energies, 2 runs (20 atoms, 48 k-points): 11 s (bands at 25 k-points) and 13 s (bands at 10 k-points) on 4 vCPUs (Intel Xeon).", "Together these used 17 vCPU-minutes."]}}